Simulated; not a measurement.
{"formula": "KInAl2Cl8", "space_group": "R-3", "property": "orbital make-up of the electronic states", "method": {"name": "r²SCAN+rVV10, with Löwdin's projections of the states", "program": "our DFT code", "known_error": "In our tests on 61 crystals, our DFT code and VASP agreed within 0.05 eV on a centre and 1 point on a share nine times in ten, but another choice of orbitals often changes a share by 10 to 60% of itself, and typically moves a centre by 0.1 eV, or by 0.3 for an early metal's d and 0.7 for a metal's p."}, "notes": ["Our DFT code projects the states on free atoms' orbitals, made orthogonal by Löwdin's method, and our own script averages over energy, so counts and shares are approximate.", "A shell's centre is the mean energy of the middle 80% of its filled states, over all its element's atoms, and its marks are the means around their 10% and 90% points. Its count includes its share of the bonds, so a formally empty shell has one too.", "Energies are from the valence-band top, and states are counted down to −17 eV. A shell may have gaps between its marks, so its centre is a mean and needn't be a level. Weight in a distant band can pull a mark far out, and the centre too.", "The shares of the highest filled and the lowest empty state are means over any states that are degenerate with them. Those within 0.3 eV can differ, since a flatter band nearby can outweigh that state.", "The rest of the states lies in shells that aren't named, such as most elements' outer s, or in no orbital, as between the atoms. Most metals' empty p shells aren't projected on, so their neighbours' counts and shares take in part of that weight.", "These states are calculated without spin–orbit coupling, which would split In 5p.", "The remaining notes are on the crystal's structure and ground state.", "The gap of a halide in r²SCAN+rVV10 is typically 25 to 35% too narrow, by our tests."], "values": {"filled_shells": {"K 3p": {"electrons_per_atom": 6.0, "centre_eV": -12.07, "lower_mark_eV": -12.1, "upper_mark_eV": -12.0}, "In 5s": {"electrons_per_atom": 2.0, "centre_eV": -1.35, "lower_mark_eV": -3.7, "upper_mark_eV": 0.0}, "In 5p": {"electrons_per_atom": 0.6, "centre_eV": null, "lower_mark_eV": null, "upper_mark_eV": -1.6}, "Al 3p": {"electrons_per_atom": 1.5, "centre_eV": null, "lower_mark_eV": null, "upper_mark_eV": -2.5}, "Cl 3p": {"electrons_per_atom": 5.5, "centre_eV": -2.1, "lower_mark_eV": -3.9, "upper_mark_eV": -1.0}}, "shares_within_0.3_eV_of_the_valence_band_top_percent": {"In 5s": 52, "Cl 3p": 45, "Al 3p": 1, "the rest": 2}, "shares_within_0.3_eV_of_the_conduction_band_bottom_percent": {"In 5p": 78, "Cl 3p": 5, "Al 3p": 1, "the rest": 16}, "shares_of_the_highest_filled_state_percent": {"Cl 3p": 49, "In 5s": 48, "the rest": 2}, "shares_of_the_lowest_empty_state_percent": {"In 5p": 75, "Cl 3p": 4, "the rest": 20}}, "structure": {"cell": {"a": 6.7, "c": 26}, "sites": [["K", "3a", 0, 0, 0], ["In", "3b", 0, 0, 0.5], ["Al", "6c", 0, 0, 0.2607], ["Cl", "6c", 0, 0, 0.3429], ["Cl", "18f", -0.0011, 0.4155, 0.4338]], "relaxed_in": "r²SCAN+rVV10", "starting_structure": "a calculated one from the Alexandria database"}, "ground_state": {"method": "r²SCAN+rVV10", "program": "our DFT code", "energy_above_hull_meV_per_atom": 15, "magnetic_order": "none"}, "notes_on_the_results": {"notes": ["Part of In 5p lies far down, among the s bands, which pull its lower mark down to −14.7 eV, and can pull its centre too, which comes out at −4.40 eV, so neither is given as a value.", "Part of Al 3p lies far down, among the s bands, which pull its lower mark down to −14.5 eV, and can pull its centre too, which comes out at −7.79 eV, so neither is given as a value.", "The highest energy at which K 3p holds most of the states is −12.01 eV, and the next band begins 6.85 eV above that."]}, "run_times": {"this_property": ["Our DFT code, r²SCAN+rVV10 single point with density of states (12 atoms, 5×5×5 k-mesh, 10×10×10 k-mesh for the density of states): 37 s on 16 vCPUs (AMD EPYC)."]}}